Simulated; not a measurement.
{"formula": "V3BrCl7", "space_group": "Cm", "property": "orbital make-up of the electronic states", "method": {"name": "r²SCAN+U+rVV10 (U = 1 eV on V), with Löwdin's projections of the states", "program": "our DFT code", "known_error": "In our tests on eleven compounds of Cr to Ni, VASP's U, which acts on other orbitals than our DFT code's, gave the d states 1 to 9 points more of the valence edge, in one made the lowest empty state another band's, and moved the d states' centre up by up to 0.4 eV and the anion's p down by up to 0.6 in the five where those were compared, while another choice of orbitals often changes a share by 10 to 60% of itself."}, "notes": ["Our DFT code projects the states on free atoms' orbitals, made orthogonal by Löwdin's method, and our own script averages over energy, so counts and shares are approximate.", "A shell's centre is the mean energy of the middle 80% of its filled states, over all its element's atoms, and its marks are the means around their 10% and 90% points. Its count includes its share of the bonds, so a formally empty shell has one too.", "Energies are from the valence-band top, and states are counted down to −17 eV. A shell may have gaps between its marks, so its centre is a mean and needn't be a level. Weight in a distant band can pull a mark far out, and the centre too.", "The U lowers the filled states of the shell that it acts on and raises the empty ones, so these figures depend on its size.", "The shares of the highest filled and the lowest empty state are means over any states that are degenerate with them. Those within 0.3 eV can differ, since a flatter band nearby can outweigh that state.", "The rest of the states lies in shells that aren't named, such as most elements' outer s, or in no orbital, as between the atoms. Most metals' empty p shells aren't projected on, so their neighbours' counts and shares take in part of that weight.", "These states are calculated without spin–orbit coupling, which would split Br 4p.", "The remaining notes are on the crystal's structure and ground state.", "In our tests on five chlorides and bromides, the gap in r²SCAN with a U was up to 1.5 eV too narrow.", "r²SCAN+U+rVV10 can choose the wrong magnetic order, or give one to a crystal that really has none."], "caution": "The crystal's structure or ground state is in some doubt; see the notes after the results.", "structure": {"cell": {"a": 12.439, "b": 7.142, "c": 8.415, "beta": 136.46}, "sites": [["V", "2a", 0, 0, 0], ["V", "4b", 0.248, 0.2484, -0.0001], ["Br", "2a", 0.6984, 0, 0.7289], ["Cl", "2a", 0.2125, 0, 0.7753], ["Cl", "2a", 0.2857, 0, 0.2437], ["Cl", "2a", 0.7842, 0, 0.2236], ["Cl", "4b", 0.0151, 0.2408, 0.221], ["Cl", "4b", 0.4809, 0.2589, 0.7762]], "relaxed_in": "r²SCAN+U+rVV10 (U = 1 eV on V)", "starting_structure": "a calculated one from the Alexandria database"}, "values": {"filled_shells": {"V 3d": {"electrons_per_atom": 3.5, "centre_eV": -2.36, "lower_mark_eV": -5.6, "upper_mark_eV": -0.3}, "Br 4p": {"electrons_per_atom": 5.3, "centre_eV": -3.73, "lower_mark_eV": -5.3, "upper_mark_eV": -2.5}, "Cl 3p": {"electrons_per_atom": 5.4, "centre_eV": -3.8, "lower_mark_eV": -5.3, "upper_mark_eV": -2.2}}, "shares_within_0.3_eV_of_the_valence_band_top_percent": {"V 3d": 85, "Cl 3p": 14, "the rest": 1}, "shares_within_0.3_eV_of_the_conduction_band_bottom_percent": {"V 3d": 81, "Cl 3p": 18, "the rest": 1}, "shares_of_the_highest_filled_state_percent": {"V 3d": 83, "Cl 3p": 16, "the rest": 1}, "shares_of_the_lowest_empty_state_percent": {"V 3d": 84, "Cl 3p": 16, "the rest": 1}, "other_spins_edge_below_the_valence_band_top_eV": 1.99, "other_spins_edge_above_the_conduction_band_bottom_eV": 1.75, "top_and_bottom_have_opposite_spins": false}, "ground_state": {"method": "r²SCAN+U+rVV10", "program": "our DFT code", "energy_above_hull_meV_per_atom": 12, "magnetic_order": "ferromagnetic", "kind_of_order_is_decided_in_this_method": false}, "notes_on_the_results": {"notes": ["The remaining notes are on the crystal's structure and ground state.", "The magnetic order is undecided, since the lowest states are too close to rank with confidence.", "The electrons with a U may settle in several states, and this is the lowest that a search found in this cell."]}, "run_times": {"this_property": ["Our DFT code, r²SCAN+U+rVV10 single point with density of states (11 atoms, 6×6×6 k-mesh, 10×10×10 k-mesh for the density of states, spin-polarised): 3.6 min on 16 vCPUs (Intel Xeon)."]}}